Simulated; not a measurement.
{"formula": "MnCl2", "space_group": "R-3m", "property": "orbital make-up of the electronic states", "method": {"name": "r²SCAN+U+rVV10 (U = 1.7 eV on Mn), with Löwdin's projections of the states", "program": "our DFT code", "known_error": "In our tests on eleven compounds of Cr to Ni, VASP's U, which acts on other orbitals than our DFT code's, gave the d states 1 to 9 points more of the valence edge, in one made the lowest empty state another band's, and moved the d states' centre up by up to 0.4 eV and the anion's p down by up to 0.6 in the five where those were compared, while another choice of orbitals often changes a share by 10 to 60% of itself."}, "notes": ["Our DFT code projects the states on free atoms' orbitals, made orthogonal by Löwdin's method, and our own script averages over energy, so counts and shares are approximate.", "A shell's centre is the mean energy of the middle 80% of its filled states, over all its element's atoms, and its marks are the means around their 10% and 90% points. Its count includes its share of the bonds, so a formally empty shell has one too.", "Energies are from the valence-band top, and states are counted down to −12 eV, or −17 for Cl 3p. A shell may have gaps between its marks, so its centre is a mean and needn't be a level. Weight in a distant band can pull a mark far out, and the centre too.", "The U lowers the filled states of the shell that it acts on and raises the empty ones, so these figures depend on its size.", "The shares of the highest filled and the lowest empty state are means over any states that are degenerate with them. Those within 0.3 eV can differ, since a flatter band nearby can outweigh that state.", "The rest of the states lies in shells that aren't named, such as most elements' outer s, or in no orbital, as between the atoms. Most metals' empty p shells aren't projected on, so their neighbours' counts and shares take in part of that weight.", "The remaining notes are on the crystal's structure and ground state.", "In our tests on five chlorides and bromides, the gap in r²SCAN with a U was up to 1.5 eV too narrow.", "r²SCAN+U+rVV10 can choose the wrong magnetic order, or give one to a crystal that really has none."], "values": {"filled_shells": {"Mn 3d": {"electrons_per_atom": 5.2, "centre_eV": -2.81, "lower_mark_eV": -4.3, "upper_mark_eV": -0.7}, "Cl 3p": {"electrons_per_atom": 5.6, "centre_eV": -2.61, "lower_mark_eV": -4.2, "upper_mark_eV": -0.8}}, "shares_within_0.3_eV_of_the_valence_band_top_percent": {"Cl 3p": 65, "Mn 3d": 34, "the rest": 1}, "shares_within_0.3_eV_of_the_conduction_band_bottom_percent": {"Mn 3d": 88, "Cl 3p": 2, "the rest": 10}, "shares_of_the_highest_filled_state_percent": {"Cl 3p": 67, "Mn 3d": 33}, "shares_of_the_lowest_empty_state_percent": {"Mn 3d": 86, "Cl 3p": 2, "the rest": 12}}, "structure": {"cell": {"a": 3.692, "c": 17.423}, "sites": [["Mn", "3a", 0, 0, 0], ["Cl", "6c", 0, 0, 0.2536]], "relaxed_in": "r²SCAN+U+rVV10 (U = 1.7 eV on Mn)", "starting_structure": "a calculated one from the Materials Project"}, "ground_state": {"method": "r²SCAN+U+rVV10", "program": "our DFT code", "energy_above_hull_meV_per_atom": 0, "magnetic_order": "antiferromagnetic"}, "run_times": {"this_property": ["Our DFT code, r²SCAN+U+rVV10 single point with density of states (6 atoms, 8×8×8 k-mesh, 17×17×17 k-mesh for the density of states, spin-polarised): 16 s on 16 vCPUs (AMD EPYC)."]}}